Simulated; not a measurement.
{"formula": "Ti2RuZn", "space_group": "P4/mmm", "property": "orbital make-up of the electronic states", "method": {"name": "r²SCAN, with Löwdin's projections of the states", "program": "our DFT code", "known_error": "In our tests on 61 crystals, our DFT code and VASP agreed within 0.05 eV on a centre and 1 point on a share nine times in ten, but another choice of orbitals often changes a share by 10 to 60% of itself, and typically moves a centre by 0.1 eV, or by 0.3 for an early metal's d and 0.7 for a metal's p."}, "notes": ["Our DFT code projects the states on free atoms' orbitals, made orthogonal by Löwdin's method, and our own script averages over energy, so counts and shares are approximate.", "A shell's centre is the mean energy of the middle 80% of its filled states, over all its element's atoms, and its marks are the means around their 10% and 90% points. Its count includes its share of the bonds, so a formally empty shell has one too.", "In our tests against measurement (in arXiv:1505.05245 and arXiv:2007.11150), r²SCAN put the d states of Zn and Cd 1.6 to 3.2 eV too high.", "Energies are from the Fermi level, and states are counted down to −12 eV, or −17 for Ti 3d and Zn 3d. A shell may have gaps between its marks, so its centre is a mean and needn't be a level. Weight in a distant band can pull a mark far out, and the centre too.", "Densities of states are of both spins, and are converged to about 5%, except beside narrow peaks and in dips. Those at the Fermi level are averaged over about 0.1 eV, so beside a steep edge they take in its tail.", "The rest of the states lies in shells that aren't named, such as most elements' outer s, or in no orbital, as between the atoms. Most metals' empty p shells aren't projected on, so their neighbours' counts and shares take in part of that weight."], "structure": {"cell": {"a": 3.086, "c": 6.224}, "sites": [["Ti", "2g", 0, 0, 0.242], ["Ru", "1c", 0.5, 0.5, 0], ["Zn", "1d", 0.5, 0.5, 0.5]], "relaxed_in": "r²SCAN", "starting_structure": "a calculated one from the Alexandria database"}, "values": {"filled_shells": {"Ti 3d": {"electrons_per_atom": 3.0, "centre_eV": -2.06, "lower_mark_eV": -4.5, "upper_mark_eV": -0.4}, "Ru 4d": {"electrons_per_atom": 7.4, "centre_eV": -3.08, "lower_mark_eV": -4.4, "upper_mark_eV": -1.8}, "Zn 3d": {"electrons_per_atom": 9.9, "centre_eV": -7.37, "lower_mark_eV": -7.6, "upper_mark_eV": -7.2}}, "states_at_the_fermi_level_per_eV_per_atom": 0.34, "mean_states_per_eV_per_atom_in_ranges_from_the_fermi_level": {"−1.5 to 0 eV": 0.65, "−0.3 to 0 eV": 0.52, "0 to 0.3 eV": 0.3, "0 to 1.5 eV": 1.25}, "shares_at_the_fermi_level_percent": {"Ti 3d": 76, "Ru 4d": 7, "Zn 3d": 1, "the rest": 15}, "states_at_the_fermi_level_per_eV_per_atom_of_its_element": {"Ti 3d": 0.52, "Ru 4d": 0.1, "Zn 3d": 0.009}}, "ground_state": {"method": "r²SCAN", "program": "our DFT code", "energy_above_hull_meV_per_atom": 38, "magnetic_order": "none"}, "notes_on_the_results": {"notes": ["Within 1.5 eV of the Fermi level the density of states, per eV and atom and averaged over about 0.1 eV, is highest (2.28) at +1.10 eV. Within 1.5 eV of the Fermi level it is lowest (0.29) at +0.10 eV."]}, "run_times": {"this_property": ["Our DFT code, r²SCAN single point with density of states (4 atoms, 864 k-points, 4,851-point k-mesh for the density of states): 20 s on 4 vCPUs (AMD EPYC)."]}}